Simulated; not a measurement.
{"formula": "Sc2Cu2Bi", "space_group": "P4/mbm", "property": "plasma frequency and Fermi velocity", "method": {"name": "r²SCAN", "program": "The DFT code and BoltzTraP2 26.3.1", "known_error": "In our tests on 28 metals, its plasma frequencies missed the measured ones by 13% in the median and were mostly too high, most of all in the magnets Fe and FeSn, at 1.7 and 2.6 times the measured."}, "notes": ["BoltzTraP2 interpolated the bands from 700 irreducible k-points. The sums over the Fermi surface are at 300 K, without spin–orbit coupling. The plasma frequency is Drude's, unscreened. All electrons are taken to have one mean free path λ, which isn't calculated. Correlations that make electrons heavier are left out."], "structure": {"cell": {"a": 6.978, "c": 3.886}, "sites": [["Sc", "4g", 0.1648, 0.6648, 0], ["Cu", "4h", 0.3791, 0.8791, 0.5], ["Bi", "2b", 0, 0, 0.5]], "relaxed_in": "r²SCAN", "starting_structure": "a calculated one from the Alexandria database"}, "values": {"plasma_frequency_eV": 3.09, "rms_fermi_velocity_1e5_m_per_s": 4.9, "resistivity_times_mean_free_path_1e-16_ohm_m2": 26.2, "lowest_plasma_frequency_eV": 2.47, "highest_plasma_frequency_eV": 4.06, "resistivity_times_mean_free_path_along_best_axis_1e-16_ohm_m2": 14.0, "resistivity_times_mean_free_path_along_worst_axis_1e-16_ohm_m2": 46.9}, "ground_state": {"method": "r²SCAN", "program": "dft", "energy_above_hull_meV_per_atom": 104, "magnetic_order": "none"}, "notes_on_the_results": {"notes": ["The plasma frequency is 2.47 eV in the ab plane and 4.06 along c, with a root mean square of 3.09. On their own k-mesh, these sums have 0.29 states per eV and atom at the Fermi level.", "The resistivity times λ is 46.9 × 10⁻¹⁶ Ω m² in the ab plane and 14.0 along c, with a harmonic mean of 26.2."]}, "run_times": {"this_property": ["r²SCAN single point with band energies (10 atoms, 224 k-points, bands at 54 k-points): 14 s on 4 vCPUs (AMD EPYC).", "r²SCAN single point with band energies, 6 runs (10 atoms, 224 k-points): from 10 s (bands at 120 k-points) to 20 s (bands at 700 k-points) on 16 vCPUs, summing to 95 s.", "BoltzTraP2, band interpolation and Boltzmann transport, 4 runs (10 atoms, 8 bands): from 3 s (288 irreducible k-points) to 6 s (700 irreducible k-points) on 4 vCPUs (AMD EPYC), summing to 17 s.", "Together these used 27 vCPU-minutes."]}}